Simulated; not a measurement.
{"formula": "Sr2AlSbO6", "space_group": "Fm-3m", "property": "effective masses", "method": {"name": "r²SCAN without spin–orbit coupling or phonons, as the bare bands' conductivity masses, averaged over each edge's carriers at 300 K", "program": "The DFT code and BoltzTraP2 26.3.1", "known_error": "In our tests against HSE06 with spin–orbit coupling, r²SCAN's mean masses were 8% off for the electrons of 12 semiconductors and 13% off for the holes of nine, which were mostly too light."}, "notes": ["The distance to the next band is the least at one k-point, among the states within 0.1 eV of the edge.", "The remaining notes are on the crystal's structure and ground state.", "The gap in r²SCAN is typically 20 to 30% too narrow, by our tests."], "values": {"electron_mass_mₑ": 0.34, "electron_density_of_states_mass_mₑ": 0.33, "effective_density_of_conduction_states_at_300_K_per_cm3": 4.8e+18, "conduction_bottom_at": "Γ", "distance_to_the_next_conduction_band_eV": 2.9, "hole_mass_mₑ": 1.7, "hole_density_of_states_mass_mₑ": 4.9, "effective_density_of_valence_states_at_300_K_per_cm3": 2.7e+20, "valence_top_at": "Γ", "distance_to_the_next_valence_band_eV": 0.0}, "structure": {"cell": {"a": 7.771}, "sites": [["Sr", "8c", 0.25, 0.25, 0.25], ["Al", "4a", 0, 0, 0], ["Sb", "4b", 0.5, 0.5, 0.5], ["O", "24e", 0.2464, 0, 0]], "relaxed_in": "r²SCAN", "starting_structure": "a calculated one from the Open Quantum Materials Database"}, "ground_state": {"method": "r²SCAN", "program": "dft", "energy_above_hull_meV_per_atom": 0, "magnetic_order": "none"}, "notes_on_the_results": {"notes": ["Three bands meet at the valence top."]}, "run_times": {"this_property": ["r²SCAN single point with band energies, 4 runs (10 atoms, 5×5×5 k-mesh): from 2 s (bands at 22 k-points) to 7 s (bands at 163 k-points) on 4 vCPUs (AMD EPYC), summing to 16 s.", "r²SCAN single point with band energies, 2 runs (10 atoms, 5×5×5 k-mesh, bands at 320 k-points): 7 to 8 s each on 16 vCPUs (AMD EPYC).", "BoltzTraP2, band interpolation and Boltzmann transport (10 atoms, 4 bands, 297 irreducible k-points): 11 s on 4 vCPUs (Intel Xeon).", "Together these used 5.8 vCPU-minutes."]}}